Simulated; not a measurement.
{"formula": "RbNi2Se3", "space_group": "R-3m", "property": "refractive index and optical absorption", "method": {"name": "r²SCAN by independent particles, moved to HSE06's gap, without excitons, local fields, phonons or spin–orbit coupling", "program": "dft"}, "notes": ["The onsets share the error of HSE06's gap. In our tests on eight compounds of Cr, Fe, Co or Ni without moments, HSE06's gap was always wider than the measured one, by 0.5 to 2.3 eV, about as much as it lay above plain r²SCAN's.", "Coordinates of k are in the reciprocal axes of the conventional cell."], "caution": "Some of these results are doubtful; see the notes after them.", "values": {"refractive_index_at_long_wavelengths": 3.31, "electronic_permittivity": 10.9, "refractive_index_at_589_nm": 3.71, "refractive_index_at_589_nm_by_polarisation": {"across c": 4.17, "along c": 2.69}, "birefringence_at_long_wavelengths": 1.12, "birefringence_at_589_nm": 1.484, "abbe_number": null, "onset_of_direct_absorption_at_1_per_μm_eV": 1.1, "onset_above_band_gap_eV": 0.07, "onset_of_direct_absorption_at_10_per_μm_eV": 1.42, "direct_absorption_at_589_nm_per_μm": 32, "efficiency_of_an_ideal_solar_cell_0.5_μm_thick_by_direct_absorption_percent": 29.9}, "structure": {"cell": {"a": 6.986, "c": 20.588}, "sites": [["Rb", "6c", 0, 0, 0.1986], ["Ni", "3a", 0, 0, 0], ["Ni", "9e", 0.5, 0, 0], ["Se", "18h", 0.1619, 0.8381, 0.6088]], "relaxed_in": "r²SCAN", "starting_structure": "a calculated one, made by putting other elements into a structure from the Materials Project or the Crystallography Open Database and relaxing it with the learned potential PET-OMat"}, "ground_state": {"method": "r²SCAN", "program": "dft", "energy_above_hull_meV_per_atom": 2, "magnetic_order": "none"}, "notes_on_the_results": {"notes": ["The shift to HSE06's gap, of 0.55 eV, is probably set by d or f levels. It would then be false for the other transitions, and this spectrum far from the real one.", "Every transition is moved up by 0.55 eV, which makes the least direct gap 1.09 eV, as in HSE06. The band gap in HSE06 is 1.03 eV, and without phonons nothing is absorbed between the two.", "The transition across r²SCAN's least direct gap, at the zone-boundary point k = (0, 0.5, 1), is weak: its Kane energy 2|p|²/m is 0.38 eV, as a mean over polarisations (0.48 across c and 0.17 along c). The first transition at that point whose mean Kane energy is 1 eV or more lies 2.67 eV higher.", "The polarisations' onsets lie close together: their spread, from where one reaches 1 per μm to where all do, is 0.02 eV.", "Up to 8 eV, the mean ε₂, smoothed by 0.1 eV, has 5 peaks, of which the lowest in energy and the most prominent are 12 at 1.6 eV, 14 at 2.3 eV, 5.5 at 3.8 eV and 5.6 at 6.2 eV.", "Light of 589 nm lies above the direct gap, so the index there is the real part of a complex one, which we haven't tested and which can change fast with the wavelength. The mean index doesn't rise from 656 nm to 486, where it is 3.68 and 2.71, so it has no Abbe number.", "Sunlight (AM1.5G) offers 46.7 mA/cm² above the band gap of 1.03 eV, of which a film 500 nm thick on a mirror, with no reflection at its front, absorbs 44.1 by direct transitions. With only the radiative loss of a perfect absorber with that gap, a film's efficiency would be 29.9%. That is as uncertain as the absorption near the edge.", "The shift exceeds the gap that it corrects, so the strength of the absorption near the edge is uncertain.", "Spin–orbit coupling, which is left out, narrows the band gap by 0.06 eV, and may move the onsets by as much.", "The remaining notes are on the crystal's structure and ground state.", "At its size, the gap in r²SCAN is typically 20 to 40% too narrow, by our tests, and can be under half the real one."], "on_the_method": {"known_error": "In our test on pyrite, in which so large a shift was set by d levels, this method put the edge of absorption over 1 eV too high."}}, "run_times": {"this_property": ["HSE06 single point with band energies (12 atoms, 4×4×4 k-mesh, bands at 1 k-point): 30 s on 16 vCPUs (AMD EPYC).", "HSE06 single point (12 atoms, 4×4×4 k-mesh): 17 s on 16 vCPUs (AMD EPYC).", "r²SCAN single point with independent-particle optics (12 atoms, 100 k-points, 167 bands, k·p interpolation between the k-points): 1.7 min on 4 vCPUs (Intel Xeon).", "r²SCAN single point with independent-particle optics (12 atoms, 100 k-points, 1 k-point for the optics, 39 empty bands): 79 s on 4 vCPUs (Intel Xeon).", "Together these used 25 vCPU-minutes."]}}